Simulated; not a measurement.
{"formula": "Sc2Hf2Zr5", "space_group": "C2/m", "property": "relaxed structure and formation energy", "method": {"name": "r²SCAN", "program": "dft", "known_error": "On alloys and other crystals with few anions or none in our tests, it missed measured formation enthalpies by 0.05 eV per atom and volumes by 1.5% on average. Its competing phases and elements may have used any of our builds. Put on one zero, their energies agreed within 0.13 meV per atom in nine of ten, but about one magnetic run in fifty ended in another state."}, "notes": ["A learned potential took the relaxation's first steps, and DFT finished it. No distortion of lower symmetry was looked for, except any that an order of spins or orbitals brings, so the crystal may be unstable against one.", "The values with spin–orbit coupling rest on a further run, with no atom moved. All the others leave it out.", "The hull is built from a list of measured and predicted phases of these elements, in the same method. Most of those were relaxed by a learned potential and then loosely by DFT, which in a few left the potential's cell as it was.", "In our tests the cohesive energies of 22 transition metals missed by 0.4 eV per atom on average, and a compound carries its elements' errors in proportion.", "The states at the Fermi level are averaged over about 0.1 eV.", "A label such as Zr1 counts that element's sites, in the structure's order.", "The formation energy is relative to hcp Sc (ferromagnetic in r²SCAN, unlike the real metal; the moments lower that metal by about 40 meV per Sc atom), hcp Hf and ω-Zr (lower in r²SCAN than its usual form).", "Our list of phases has no other structure of this formula, so none was compared."], "structure": {"cell": {"a": 16.622, "b": 3.209, "c": 9.621, "beta": 125.09}, "sites": [["Sc", "4i", 0.445, 0, 0.6682], ["Hf", "4i", 0.3321, 0, 0.0026], ["Zr", "2a", 0, 0, 0], ["Zr", "4i", 0.1173, 0, 0.6761], ["Zr", "4i", 0.222, 0, 0.3318]], "relaxed_in": "r²SCAN", "before_relaxation": {"source": "a calculated one from the Alexandria database", "space_group": "C2/m", "cell": {"a": 16.6, "b": 3.198, "c": 9.581, "beta": 125.04}, "sites": [["Sc", "4i", 0.4452, 0, 0.6682], ["Hf", "4i", 0.3328, 0, 0.0027], ["Zr", "2a", 0, 0, 0], ["Zr", "4i", 0.1166, 0, 0.6755], ["Zr", "4i", 0.2217, 0, 0.3317]]}}, "values": {"formation_energy_eV_per_atom": 0.067, "energy_above_hull_meV_per_atom": 90, "cohesive_energy_eV_per_atom": 5.4, "band_gap_eV": 0.0, "states_at_fermi_level_per_eV_per_atom": 1.37, "unenhanced_sommerfeld_coefficient_mJ_per_K2_per_mol_of_atoms": 3.22, "density_g_per_cm3": 7.14, "volume_Å3_per_atom": 23.33, "magnetic_order": "none", "formation_energy_with_spin_orbit_eV_per_atom": 0.064, "band_gap_with_spin_orbit_eV": 0.0, "states_at_fermi_level_with_spin_orbit_per_eV_per_atom": 1.37, "dimensions_of_bonding": 3, "is_polar": false, "nearest_neighbours_Å": {"Hf–Zr": 3.12, "Zr–Zr": 3.15, "Sc–Zr": 3.2}, "neighbours": {"Sc": "9 Zr at 3.20 to 3.27 Å, 1 Hf at 3.20 Å and 2 Sc at 3.21 Å [cuboctahedron]", "Hf": "7 Zr (1 at 3.12, 2 at 3.14 and 4 at 3.23 Å), 4 Hf (2 at 3.14 and 2 at 3.21 Å) and 1 Sc at 3.20 Å [cuboctahedron]", "Zr1": "4 Sc at 3.20 Å, 4 Zr (2 at 3.20 and 2 at 3.21 Å) and 4 Hf at 3.23 Å [cuboctahedron]", "Zr2": "3 Hf (1 at 3.12 and 2 at 3.14 Å), 5 Zr (2 at 3.15, 2 at 3.21 and 1 at 3.39 Å) and 4 Sc (2 at 3.24 and 2 at 3.27 Å) [cuboctahedron]", "Zr3": "7 Zr at 3.15 to 3.23 Å, 3 Sc (2 at 3.21 and 1 at 3.23 Å) and 2 Hf at 3.23 Å [cuboctahedron]"}, "lowest_mixture_of_other_formulas": [{"formula": "HfZr2", "space_group": "P6/mmm", "share_of_atoms": 0.667, "formation_energy_eV_per_atom": -0.03, "structure_is_from": "OQMD"}, {"formula": "Sc", "share_of_atoms": 0.208}, {"formula": "ScZr8", "space_group": "P6/mmm", "share_of_atoms": 0.125, "formation_energy_eV_per_atom": -0.02, "structure_is_by_analogy": true}], "energy_above_that_mixture_meV_per_atom": 90}, "notes_on_the_results": {"notes": ["No lower state came from starting with parallel or opposed spins. The first, coarse run had moments, which died in the relaxation."]}, "run_times": {"relaxation_and_ground_state": ["The learned potential PET-MAD, first guess at the structure, which DFT may not use (9 atoms): 13 s on 4 vCPUs (AMD EPYC).", "r²SCAN single point, 2 runs (9 atoms): 18 s (192 k-points, light settings) and 27 s (48 k-points, spin-polarised) on 4 vCPUs (AMD EPYC).", "r²SCAN single point, 18 runs: from 10 s (9 atoms, 192 k-points, spin-polarised, light settings) to 33 s (18 atoms, 96 k-points, spin-polarised, light settings) on 16 vCPUs (AMD EPYC), summing to 5.3 min.", "r²SCAN relaxation, 2 runs (9 atoms, 192 k-points, spin-polarised): 23 s (6 steps) and 27 s (5 steps) on 16 vCPUs (AMD EPYC).", "r²SCAN single point with band energies (9 atoms, 192 k-points, bands at 264 k-points): 16 s on 16 vCPUs (AMD EPYC).", "r²SCAN single point with density of states (9 atoms, 81 k-points, 648-point k-mesh for the density of states): 10 s on 16 vCPUs (AMD EPYC).", "r²SCAN+SOC single point with density of states (9 atoms, 81 k-points, 648-point k-mesh for the density of states): 41 s on 16 vCPUs (AMD EPYC).", "Together these used 2.0 vCPU-hours."]}}